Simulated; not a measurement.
{"formula": "CaLa2YIr", "space_group": "P4/mmm", "property": "plasma frequency and Fermi velocity", "method": {"name": "r²SCAN", "program": "The DFT code and BoltzTraP2 26.3.1", "known_error": "In our tests on 28 metals, its plasma frequencies missed the measured ones by 13% in the median and were mostly too high, most of all in the magnets Fe and FeSn, at 1.7 and 2.6 times the measured."}, "notes": ["BoltzTraP2 interpolated the bands from 292 irreducible k-points. The sums over the Fermi surface are at 300 K, without spin–orbit coupling. The plasma frequency is Drude's, unscreened. All electrons are taken to have one mean free path λ, which isn't calculated. Correlations that make electrons heavier are left out."], "structure": {"cell": {"a": 5.656, "c": 5.658}, "sites": [["Ca", "1a", 0, 0, 0], ["La", "2e", 0, 0.5, 0.5], ["Y", "1c", 0.5, 0.5, 0], ["Ir", "1d", 0.5, 0.5, 0.5]], "relaxed_in": "r²SCAN", "starting_structure": "a calculated one from the Alexandria database"}, "values": {"plasma_frequency_eV": 2.95, "rms_fermi_velocity_1e5_m_per_s": 3.03, "resistivity_times_mean_free_path_1e-16_ohm_m2": 19.1, "lowest_plasma_frequency_eV": 2.84, "highest_plasma_frequency_eV": 3.01, "resistivity_times_mean_free_path_along_best_axis_1e-16_ohm_m2": 18.6, "resistivity_times_mean_free_path_along_worst_axis_1e-16_ohm_m2": 20.2}, "ground_state": {"method": "r²SCAN", "program": "dft", "energy_above_hull_meV_per_atom": 77, "magnetic_order": "none"}, "notes_on_the_results": {"notes": ["The plasma frequency is 3.01 eV in the ab plane and 2.84 along c, with a root mean square of 2.95. On their own k-mesh, these sums have 1.32 states per eV and atom at the Fermi level.", "The resistivity times λ is 18.6 × 10⁻¹⁶ Ω m² in the ab plane and 20.2 along c, with a harmonic mean of 19.1."]}, "run_times": {"this_property": ["r²SCAN single point with band energies, 2 runs (5 atoms, 250 k-points): 13 s (bands at 50 k-points) and 15 s (bands at 120 k-points) on 4 vCPUs (Intel Xeon).", "r²SCAN single point with band energies, 3 runs (5 atoms, 250 k-points): from 6 s (bands at 292 k-points) to 17 s (bands at 320 k-points) on 16 vCPUs, summing to 37 s.", "BoltzTraP2, band interpolation and Boltzmann transport, 3 runs (5 atoms, 6 bands): from 3 s (50 irreducible k-points) to 5 s (292 irreducible k-points) on 4 vCPUs (Intel Xeon), summing to 12 s.", "Together these used 13 vCPU-minutes."]}}